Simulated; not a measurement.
{"formula": "BaCoGa2", "space_group": "Cmcm", "property": "magnetic ground state among collinear orders", "method": {"name": "r²SCAN", "program": "dft", "known_error": "On metals of V to Ni other than oxides and halides in our tests, it told rightly whether a magnet has a net moment or is an antiferromagnet in 82 of 96, made strong magnets' net moments 14% too large on average, and gave moments to 13 of 22 that have no magnetic order. Its competing phases and elements may have used any of our builds. Put on one zero, their energies agreed within 0.13 meV per atom in nine of ten, but about one magnetic run in fifty ended in another state."}, "notes": ["The moments are spins alone, and a site's is that within a sphere whose radius is about 0.4 of its atom's shortest bond.", "r²SCAN puts the magnetic metals Cr, Fe and Co too low in energy beside many of their compounds, so one that has been made can seem unstable, most of all where that element is among its competing phases.", "Plain r²SCAN's moments in the antiferromagnetic metals that we tested were about right where the measured ones are large, but 1 to 2 μB too high where those are about 2 μB or less. Plain r²SCAN also gives moments, small or large, to many metals that have no magnetic order."], "caution": "Some of these results are doubtful; see the notes after them.", "values": {"magnetic_order": "antiferromagnetic", "kind_of_order_is_decided_in_this_method": true, "net_moment_μB_per_formula_unit": 0.0, "site_moments_μB": {"Co": [1.56, -1.56]}, "list_of_orders": [{"order": "the ground state's order (spins opposed in none of the Co–Co pairs at 4.07 Å, all at 4.18 Å, none at 6.47 Å and all at 6.80 Å)", "energy_meV_per_magnetic_atom": -92}, {"order": "spins opposed in none of the Co–Co pairs at 4.07 Å, all at 4.18 Å, all at 6.47 Å and none at 6.80 Å", "energy_meV_per_magnetic_atom": -87}, {"order": "spins opposed in all of the Co–Co pairs at 4.07 Å, half at 4.18 Å, half at 6.47 Å and half at 6.80 Å", "energy_meV_per_magnetic_atom": -34}, {"order": "spins opposed in all of the Co–Co pairs at 4.07 Å, half at 4.18 Å, half at 6.47 Å and all at 6.80 Å", "energy_meV_per_magnetic_atom": -28}, {"order": "parallel spins", "energy_meV_per_magnetic_atom": 0}]}, "structure": {"cell": {"a": 4.071, "b": 12.274, "c": 7.264}, "sites": [["Ba", "4c", 0, 0.0441, 0.25], ["Co", "4c", 0, 0.7659, 0.25], ["Ga", "8f", 0, 0.3144, 0.0649]], "relaxed_in": "r²SCAN", "starting_structure": "a calculated one from the Alexandria database"}, "ground_state": {"method": "r²SCAN", "program": "dft", "energy_above_hull_meV_per_atom": 159}, "notes_on_the_results": {"notes": ["By their coarse meshes of k-points, the list's energies can be several meV off.", "Spins are parallel out to 4.07 Å, and opposed in all of the Co–Co pairs at 4.18 Å. The spins form alternating (001) layers, 3.6 Å apart. Only some starts reach its moments, and DFT often gives such a metal moments that the real one lacks, so this one's may not be real.", "This is the lowest state found from 18 collinear starts. The list's distances and energies, per Co, are from rougher runs with fewer k-points, on one structure close to the final one. With the two compared states relaxed and with the full k-points, this state lies 88 meV per Co below parallel spins. The list leaves out further states, from −12.7 up.", "Parallel spins gain 10.0 meV per Co over the state without moments, to which they first led, when they are relaxed from the opposed order's symmetrised structure and larger moments. That shifts atoms by up to 0.11 Å, and the gain includes any tilts or other moves that come with it. The comparison of the orders is with that state."]}}